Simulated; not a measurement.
{"formula": "CuAgAu14", "space_group": "Amm2", "property": "electric field gradients and quadrupole couplings", "method": {"name": "r²SCAN", "program": "dft", "known_error": "These runs use's own PAW data, which differ from the ground state's."}, "notes": ["The gradients are for atoms at rest. Vzz is the tensor's principal value of largest size. A coupling is the size of eQVzz/h, for the isotope's tabulated quadrupole moment Q (Stone, IAEA, INDC(NDS)-0833, 2021). A site's number counts its element's sites in the structure's order.", "Spin–orbit coupling is left out, which can move the gradients at and beside Au. In our tests it moved some heavy elements' by next to nothing, and Bi's in Bi₂Se₃ by over half."], "caution": "Some of these results are doubtful; see the notes after them.", "values": {"sites": {"Cu": {"Vzz_1e21_V_per_m2": 0.99, "asymmetry": 0.38, "isotope": "63Cu", "quadrupole_coupling_size_MHz": 5.29, "highest_NQR_line_MHz": 2.71}, "Ag": {"Vzz_1e21_V_per_m2": 2.56, "asymmetry": 0.29}, "Au1": {"Vzz_1e21_V_per_m2": 4.17, "asymmetry": 0.01, "Vzz_axis": "along a", "isotope": "197Au", "quadrupole_coupling_size_MHz": 55.1, "highest_NQR_line_MHz": 27.6}, "Au2": {"Vzz_1e21_V_per_m2": 3.13, "asymmetry": 0.23, "Vzz_axis": "along a", "isotope": "197Au", "quadrupole_coupling_size_MHz": 41.4, "highest_NQR_line_MHz": 20.9}, "Au3": {"Vzz_1e21_V_per_m2": 3.82, "asymmetry": 0.0, "Vzz_axis": "along its bonds to Au and Cu", "isotope": "197Au", "quadrupole_coupling_size_MHz": 50.5, "highest_NQR_line_MHz": 25.3}, "Au4": {"Vzz_1e21_V_per_m2": 2.47, "asymmetry": 0.04, "Vzz_axis": "along its bonds to Ag and Au", "isotope": "197Au", "quadrupole_coupling_size_MHz": 32.6, "highest_NQR_line_MHz": 16.3}, "Au5": {"Vzz_1e21_V_per_m2": 6.19, "asymmetry": 0.63, "Vzz_axis": "along c", "isotope": "197Au", "quadrupole_coupling_size_MHz": 81.9, "highest_NQR_line_MHz": 43.6}, "Au6": {"Vzz_1e21_V_per_m2": 1.98, "asymmetry": 0.28, "Vzz_axis": "along a", "isotope": "197Au", "quadrupole_coupling_size_MHz": 26.1, "highest_NQR_line_MHz": 13.2}, "Au7": {"Vzz_1e21_V_per_m2": 4.29, "asymmetry": 0.57, "Vzz_axis": "at 27° to its shortest bond (to Cu)", "isotope": "197Au", "quadrupole_coupling_size_MHz": 56.8, "highest_NQR_line_MHz": 29.9}}}, "structure": {"cell": {"a": 9.548, "b": 5.779, "c": 9.986}, "sites": [["Cu", "2a", 0, 0, 0], ["Ag", "2a", 0, 0, 0.5031], ["Au", "2b", 0.5, 0, 0.3312], ["Au", "2b", 0.5, 0, 0.8324], ["Au", "4c", 0.241, 0, 0.1643], ["Au", "4c", 0.25, 0, 0.6664], ["Au", "4d", 0, 0.2482, 0.7526], ["Au", "4e", 0.5, 0.2486, 0.0813], ["Au", "8f", 0.2434, 0.2478, 0.918]], "relaxed_in": "r²SCAN", "starting_structure": "a calculated one from the Alexandria database"}, "ground_state": {"method": "r²SCAN", "program": "dft", "energy_above_hull_meV_per_atom": 19, "magnetic_order": "none"}, "notes_on_the_results": {"notes": ["At Au1, a coarser mesh of k-points changes the gradient by 11%.", "At Au2, a coarser mesh of k-points changes the gradient by 13%.", "At Au3, a coarser mesh of k-points changes the gradient by 11%.", "At Au4, a coarser mesh of k-points changes the gradient by 17%.", "At Au5, a coarser mesh of k-points changes the gradient by 12%.", "At Au6, a coarser mesh of k-points changes the gradient by 20%.", "At Au7, a coarser mesh of k-points changes the gradient by 8%.", "By Löwdin's projections in the DFT code, Au1's d orbitals hold 9.78 electrons, and dxy + dx²−y² − (dxz + dyz)/2 − dz² is −0.02, with z along the axis of Vzz; Au5's d orbitals hold 9.78 electrons, and dxy + dx²−y² − (dxz + dyz)/2 − dz² is −0.01, with z along the axis of Vzz; Au7's d orbitals hold 9.78 electrons, and dxy + dx²−y² − (dxz + dyz)/2 − dz² is −0.01, with z along the axis of Vzz. These counts move charge from anions to cations, so they compare only between sites with like neighbours, and to about 0.03 electron. A positive imbalance makes Vzz more positive, but uneven p orbitals, which aren't counted, often outweigh it.", "The gradient at Au1, Au2, Au3, Au4, Au5, Au6 and Au7 is less sure than the known error says. Those of linear gold(I) were 11 to 38% too small, and those of square-planar gold(III) up to 1.9 mm/s off, most of all where the measured one is near zero.", "At Cu and Ag, a coarser mesh of k-points may change the gradient by up to a quarter, or by 0.04 × 10²¹ V/m² where it is small."]}, "run_times": {"this_property": ["r²SCAN single point with electric field gradients (16 atoms, 847 k-points): 1.7 min on 16 vCPUs (Intel Xeon).", "r²SCAN single point with electric field gradients on a coarser k-mesh as a check (16 atoms, 336 k-points): 2.4 min on 4 vCPUs (Intel Xeon).", "r²SCAN single point (16 atoms, 864 k-points): 2.0 min on 16 vCPUs (Intel Xeon).", "Together these used 69 vCPU-minutes."]}}